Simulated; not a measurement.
{"material": "amorphous Dy₂Zr₂O₇ on monolayer MoS₂", "family": "amorphous insulators on monolayer channels", "design": {"channel": "MoS2", "host": "Zr", "guest": "Dy", "share": 0.5, "nitrogen": 0}, "what": "one cell of amorphous Dy₂Zr₂O₇", "formula": "Dy18Zr18O63", "method": "Quenched from the melt with the learned potential PET-MAD, which also gave the vibrations, and relaxed with its cell in r²SCAN (our DFT code). The gap with vibrations is from one snapshot, so its difference from the gap at rest is noisy. A gap is at Γ. It passes over one filled level for every 20 anions, and up to as many empty ones that are spread over fewer than ten atoms. The optical permittivity is from r²SCAN in VASP.", "check_against_measurements": {"summary": "This method failed its check, against 20 barriers for holes by photoemission on MoS₂ and WS₂ of one or more layers. A change of insulator was 1.31 eV off (root mean square), where 0.5 was allowed and predicting no change gives 1.28. The values were 1.0 eV off, and the worst, one each of TiO₂ and ZnO, 2.5 eV. Three changes of channel on silica were 0.95 eV off, against 0.57. Six conduction edges by internal photoemission were from 0.4 eV too low to 1.4 eV too high. These figures are from before hydrogen was tethered to the anions in the melt. The channel's gap, which the barrier for electrons subtracts, is unchecked, as are the density, the permittivity and the bonds.", "properties": {}}, "known_limit": "Where our DFT code holds a lanthanide's 4f shell in the core, it uses pslibrary's PAW files with an added f projector. That projector was set by agreement with VASP, so a repeat in VASP isn't wholly independent.", "caveats": ["The learned potential treated Dy as Y. DFT has Dy with its 4f shell in the core, so the edges leave out any 4f levels.", "By our own rule, a cell is partly crystallised if its cations' strongest Bragg peak is over half a perfect crystal's. Glassy ones have 0.15 to 0.4 of it, and some lie between.", "The hybrid's gaps of these glasses can miss those of real films by about 2 eV either way. Silica's is 9.9 eV against a measured 8.9 (Afanas'ev and Stesmans, 2000)."], "quench_ps": 13.8, "partly_crystallised": false, "density_g_cm3": 6.435, "optical_permittivity_zz": 3.997, "gap_ev": {"r2scan": 4.361, "hse06": 5.391, "dielectric_dependent_pbe0": 6.142, "dielectric_dependent_pbe0_with_vibrations": 6.068}, "cations": {"Dy": {"anions_around": 6.389, "median_bond_angstrom": 2.281}, "Zr": {"anions_around": 6.222, "median_bond_angstrom": 2.108}}, "largest_force_left_ev_angstrom": 0.063, "structure_from_learned_potential": {"lattice_angstrom": [[11.308, 0.0, 0.0], [0.0, 11.308, 0.0], [0.0, 0.0, 11.308]], "sites_fractional": [["Zr", 0.3956, 0.1313, 0.7277], ["Zr", 0.436, 0.9573, 0.9981], ["O", 0.7761, 0.4998, 0.5704], ["Dy", 0.0757, 0.3712, 0.5418], ["Dy", 0.2624, 0.383, 0.2107], ["O", 0.7361, 0.2526, 0.562], ["Zr", 0.5757, 0.1836, 0.4969], ["Dy", 0.7241, 0.9149, 0.292], ["O", 0.0393, 0.2323, 0.6999], ["O", 0.2137, 0.7753, 0.5275], ["Zr", 0.5944, 0.5665, 0.9376], ["O", 0.0462, 0.5684, 0.5124], ["O", 0.756, 0.2024, 0.0677], ["Dy", 0.9056, 0.6615, 0.4199], ["O", 0.8013, 0.2347, 0.8243], ["O", 0.4382, 0.3258, 0.1479], ["O", 0.7633, 0.6869, 0.9921], ["Zr", 0.1725, 0.6296, 0.6312], ["O", 0.6638, 0.2713, 0.3478], ["O", 0.5503, 0.7815, 0.6263], ["Dy", 0.3883, 0.4523, 0.6795], ["Zr", 0.4298, 0.7803, 0.7633], ["O", 0.2669, 0.9715, 0.3804], ["O", 0.921, 0.5349, 0.0773], ["O", 0.5857, 0.5473, 0.425], ["O", 0.7039, 0.0241, 0.4644], ["O", 0.5374, 0.0668, 0.6301], ["O", 0.5835, 0.964, 0.8646], ["Dy", 0.1477, 0.8571, 0.859], ["O", 0.2151, 0.3334, 0.4249], ["Zr", 0.6734, 0.1333, 0.9195], ["O", 0.2277, 0.3211, 0.0169], ["Dy", 0.883, 0.1154, 0.4736], ["O", 0.3063, 0.5591, 0.5179], ["Dy", 0.938, 0.8423, 0.6391], ["Zr", 0.6423, 0.6296, 0.57], ["Zr", 0.2574, 0.1666, 0.3971], ["Zr", 0.9528, 0.1096, 0.7958], ["O", 0.7763, 0.7553, 0.5414], ["Dy", 0.5536, 0.1949, 0.2101], ["O", 0.0554, 0.7342, 0.9711], ["O", 0.8135, 0.0151, 0.8997], ["Zr", 0.7897, 0.6248, 0.1624], ["Zr", 0.7727, 0.388, 0.4258], ["Dy", 0.9228, 0.6314, 0.878], ["Zr", 0.0726, 0.935, 0.3193], ["O", 0.289, 0.1238, 0.5826], ["O", 0.1801, 0.4572, 0.6893], ["O", 0.9838, 0.4546, 0.857], ["O", 0.809, 0.7983, 0.7856], ["O", 0.1508, 0.5404, 0.264], ["O", 0.5559, 0.2282, 0.8214], ["O", 0.0853, 0.0694, 0.4505], ["O", 0.3753, 0.5426, 0.2634], ["O", 0.1741, 0.7817, 0.271], ["O", 0.9173, 0.7333, 0.2343], ["Zr", 0.5306, 0.6243, 0.2761], ["Dy", 0.8686, 0.3569, 0.9799], ["O", 0.3238, 0.291, 0.7746], ["O", 0.0509, 0.7159, 0.7365], ["Zr", 0.4024, 0.9094, 0.2629], ["O", 0.5634, 0.7346, 0.8815], ["O", 0.5721, 0.538, 0.7027], ["O", 0.0543, 0.0118, 0.915], ["O", 0.4207, 0.7502, 0.3504], ["O", 0.204, 0.1962, 0.2312], ["O", 0.5059, 0.3085, 0.6028], ["O", 0.332, 0.0919, 0.8991], ["O", 0.9822, 0.8422, 0.4488], ["O", 0.0711, 0.9902, 0.1519], ["O", 0.7296, 0.4671, 0.8852], ["O", 0.3342, 0.839, 0.9109], ["O", 0.6132, 0.5592, 0.1226], ["O", 0.8905, 0.022, 0.294], ["O", 0.0034, 0.2176, 0.9652], ["O", 0.4578, 0.4697, 0.8997], ["O", 0.3217, 0.6495, 0.7419], ["Dy", 0.1335, 0.3405, 0.8407], ["Dy", 0.0721, 0.6667, 0.1456], ["O", 0.7533, 0.9186, 0.0961], ["O", 0.3262, 0.0066, 0.1298], ["O", 0.5296, 0.1208, 0.0326], ["O", 0.3421, 0.9301, 0.6981], ["Dy", 0.4154, 0.2906, 0.9608], ["O", 0.0887, 0.9558, 0.6898], ["Dy", 0.6737, 0.9333, 0.6314], ["Dy", 0.8999, 0.0484, 0.0846], ["Zr", 0.2181, 0.9519, 0.5692], ["Dy", 0.6792, 0.3579, 0.7168], ["O", 0.4795, 0.8317, 0.1196], ["O", 0.5499, 0.0011, 0.2788], ["O", 0.8604, 0.023, 0.6542], ["O", 0.436, 0.1843, 0.3766], ["Dy", 0.1805, 0.1208, 0.052], ["O", 0.8188, 0.5168, 0.3099], ["O", 0.9267, 0.3052, 0.4327], ["Zr", 0.2633, 0.6437, 0.3675], ["Zr", 0.7173, 0.8492, 0.9294], ["O", 0.6845, 0.7271, 0.285]]}, "structure_after_r2scan": {"lattice_angstrom": [[11.263, -0.18, -0.196], [-0.18, 11.168, 0.063], [-0.196, 0.063, 11.444]], "sites_fractional": [["Zr", 0.3929, 0.1283, 0.7263], ["Zr", 0.4401, 0.9438, 0.013], ["O", 0.8002, 0.5407, 0.5477], ["Dy", 0.0778, 0.3743, 0.5353], ["Dy", 0.267, 0.3802, 0.2003], ["O", 0.7206, 0.2829, 0.5696], ["Zr", 0.5701, 0.1914, 0.5029], ["Dy", 0.6962, 0.9224, 0.2884], ["O", 0.0301, 0.2355, 0.7018], ["O", 0.2388, 0.7691, 0.533], ["Zr", 0.6039, 0.5638, 0.9433], ["O", 0.0658, 0.572, 0.4951], ["O", 0.7602, 0.2054, 0.0734], ["Dy", 0.9081, 0.668, 0.4255], ["O", 0.7947, 0.2332, 0.8335], ["O", 0.4423, 0.3322, 0.1403], ["O", 0.7724, 0.6941, 0.9973], ["Zr", 0.1765, 0.6321, 0.6339], ["O", 0.6612, 0.2748, 0.3508], ["O", 0.5528, 0.7817, 0.6264], ["Dy", 0.3879, 0.4499, 0.6841], ["Zr", 0.4357, 0.7855, 0.7596], ["O", 0.2532, 0.9734, 0.3802], ["O", 0.9263, 0.545, 0.0783], ["O", 0.599, 0.5526, 0.4101], ["O", 0.6907, 0.0405, 0.4582], ["O", 0.5351, 0.065, 0.6311], ["O", 0.5788, 0.9589, 0.8721], ["Dy", 0.1636, 0.8651, 0.8518], ["O", 0.2029, 0.3338, 0.4099], ["Zr", 0.67, 0.1257, 0.9319], ["O", 0.229, 0.3148, 0.0124], ["Dy", 0.8811, 0.1197, 0.4695], ["O", 0.31, 0.5438, 0.5243], ["Dy", 0.9343, 0.8446, 0.645], ["Zr", 0.6447, 0.6366, 0.5566], ["Zr", 0.2524, 0.1685, 0.3951], ["Zr", 0.9462, 0.1142, 0.8027], ["O", 0.7737, 0.7831, 0.5269], ["Dy", 0.5407, 0.1965, 0.2198], ["O", 0.0713, 0.7395, 0.9672], ["O", 0.8161, 0.0129, 0.9066], ["Zr", 0.7988, 0.6316, 0.1679], ["Zr", 0.7651, 0.4035, 0.4262], ["Dy", 0.9288, 0.6353, 0.8823], ["Zr", 0.0613, 0.9303, 0.3181], ["O", 0.2851, 0.1192, 0.5773], ["O", 0.1761, 0.4571, 0.6895], ["O", 0.9894, 0.4577, 0.8662], ["O", 0.8095, 0.7955, 0.7851], ["O", 0.1602, 0.5375, 0.2504], ["O", 0.5522, 0.2163, 0.8304], ["O", 0.0752, 0.0764, 0.4381], ["O", 0.383, 0.5353, 0.2725], ["O", 0.1908, 0.7834, 0.2728], ["O", 0.9358, 0.7459, 0.2409], ["Zr", 0.5257, 0.6411, 0.2579], ["Dy", 0.8734, 0.36, 0.9852], ["O", 0.316, 0.2839, 0.7775], ["O", 0.0545, 0.714, 0.7332], ["Zr", 0.3677, 0.8883, 0.2672], ["O", 0.5699, 0.7271, 0.8782], ["O", 0.5816, 0.5287, 0.6793], ["O", 0.0634, 0.0137, 0.9037], ["O", 0.4226, 0.7444, 0.3647], ["O", 0.2238, 0.1867, 0.2229], ["O", 0.4881, 0.2941, 0.6195], ["O", 0.3356, 0.0809, 0.9028], ["O", 0.0136, 0.8385, 0.4687], ["O", 0.0606, 0.9932, 0.1546], ["O", 0.7379, 0.4728, 0.8873], ["O", 0.3496, 0.8287, 0.9115], ["O", 0.6209, 0.5609, 0.1222], ["O", 0.8777, 0.0128, 0.2983], ["O", 0.9993, 0.2128, 0.9686], ["O", 0.4765, 0.4554, 0.8838], ["O", 0.3305, 0.6459, 0.7429], ["Dy", 0.1317, 0.3409, 0.8391], ["Dy", 0.0823, 0.6739, 0.144], ["O", 0.7266, 0.9312, 0.0938], ["O", 0.3058, 0.9712, 0.1158], ["O", 0.5269, 0.116, 0.0427], ["O", 0.3334, 0.9294, 0.7032], ["Dy", 0.4144, 0.2803, 0.9593], ["O", 0.0905, 0.956, 0.6853], ["Dy", 0.674, 0.9388, 0.6207], ["Dy", 0.8883, 0.0535, 0.0962], ["Zr", 0.2089, 0.9458, 0.5633], ["Dy", 0.6627, 0.3524, 0.7339], ["O", 0.4688, 0.795, 0.1414], ["O", 0.5164, 0.9963, 0.27], ["O", 0.8578, 0.0285, 0.6515], ["O", 0.4325, 0.1952, 0.3817], ["Dy", 0.1792, 0.1121, 0.0452], ["O", 0.8327, 0.5198, 0.3059], ["O", 0.9157, 0.3108, 0.4398], ["Zr", 0.2674, 0.6263, 0.3761], ["Zr", 0.7189, 0.8477, 0.924], ["O", 0.6951, 0.7312, 0.281]]}, "run_times": ["r²SCAN and HSE06 on the channel in our DFT code, 2 runs (3 to 12 atoms): 8 to 30 s each on 16 vCPUs (AMD EPYC, Intel Xeon).", "melt, quench and vibrations of the glass with PET-MAD, 6 runs (99 atoms): 1,645 to 2,192 s each on 4 vCPUs (AMD EPYC).", "r²SCAN relaxation of the glass in our DFT code, 6 runs (99 atoms): 100 to 491 s each on 16 vCPUs (AMD EPYC, Intel Xeon).", "levels of the glass in our DFT code, once with HSE06 and twice with dielectric-dependent PBE0, 6 runs (99 atoms): 226 to 477 s each on 16 vCPUs (AMD EPYC, Intel Xeon).", "melt and quench of the film with PET-MAD, 16 runs (122 atoms): 630 to 2,782 s each on 4 vCPUs (AMD EPYC, Intel Xeon).", "relaxation of the sheet on the film with PET-MAD and D3, 16 runs (158 atoms): 476 to 1,164 s each on 4 vCPUs (AMD EPYC).", "r²SCAN+rVV10 relaxation of the stack in our DFT code, 16 runs (158 atoms): 69 to 206 s each on 16 vCPUs (AMD EPYC, Intel Xeon)."]}